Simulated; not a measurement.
{"conductor": "RuAl (CsCl type)", "boundary": "Σ5 (310)[001] symmetric tilt boundary", "disorientation_deg": 36.9, "guest": "N as an interstitial", "series": ["The resistance that guests add to the Σ5 (310)[001] symmetric tilt boundary of RuAl (CsCl type)", "The resistance that N adds to conductors' grain boundaries"], "method": "Landauer transmission at zero bias between two semi-infinite perfect crystals, from plane-wave PAW DFT in our DFT code, in r²SCAN, PBEsol and LAK (the meta-GGA of Lebeda, Aschebrock and Kümmel), all on one structure. The junction's potential comes from a slab of 103 atoms, with about 15 Å or more of each crystal, k-points that span 38 Å or more, a Gaussian smearing of 0.1 eV and no search for lower electronic states. The program then solved that slab again with Fermi–Dirac occupations at 300 K, on k-points that it chose for an error of 1% in the resistance (384 inequivalent ones in r²SCAN, where the table of runs counts the first run's). Each crystal's potential comes from a bulk run of its own. The plane waves fade out smoothly around 510 eV in r²SCAN, 480 eV in PBEsol and 570 eV in LAK. The conductance per area, G, is averaged over the electrons' energies at 300 K, with the atoms at rest, and is summed over 569 inequivalent k-points in r²SCAN, which the program refined. With G₁ and G₂ the perfect crystals' ballistic conductances, the specific resistance is 1/G − (1/G₁ + 1/G₂)/2, a formula that takes the arriving electrons' directions to be randomised. 1 fΩ m² is 10⁻¹⁵ Ω m². Those sizes and methods are of the cell with 3.55 guests per nm². The clean boundary has the same cutoffs, in its own repeat.", "structure_found_by": "The clean boundary is flat, ordered and at 0 K. 759 trials on interatomic potentials, ranked by the learned potential PET-MAD, proposed its forms, at the crystal's own composition. r²SCAN relaxed the best in a periodic bicrystal, whose boundaries are about 13 Å apart, and this is the lowest that ended soundly, or the simplest that ties with it. It was then set between two perfect crystals at r²SCAN's lattice, which were held at the offset of that bicrystal's grains, and r²SCAN relaxed the 18 Å between them again, in a slab with about 7 Å or more of each. At 1.18 guests per nm², a learned potential proposed the guest's sites, r²SCAN relaxed 6 of them, and the lowest sound one was taken. Each denser cell starts from that site in a smaller repeat, with no new search, so it needn't be the lowest form at its coverage, and whether it would form wasn't calculated. Every cell was relaxed as a bicrystal with guests at one of its two boundaries, whose grains could part and slide, and then between perfect crystals as the clean one was. The guests are an ordered array, and not a random one. The dilute guest had no moment over 0.1 μB, so no cell has spin.", "tests": "On 15 ordered grain boundaries in 11 conductors, 25 Å of each crystal in the slab changed the resistance by at most 0.5%. Relaxing a region about 10 Å thicker around each of those boundaries changed its resistance by at most 2%. As a second code, SIESTA with TBtrans repeated 200 of our smaller ordered boundaries in PBEsol, on the same structures and by the same formula. Of those, 95 had a guest, and 183 were drawn at random. It gave no result on 2 more. Our DFT code's whole resistance differed from SIESTA's by a median 1.3%, and by at most 20%. In seven null tests, in which the guest was the host's own atom in a shaken supercell, the resistance came within 1.5% of the clean boundary's, and our margin for a real change is twice that. Without the refined run, what the guests add in the main method moved by a median 0.2% of the clean boundary's resistance, and by at most 3%, in 51 cells of 19 cases. A null test at copper's coherent twin was then 3.6% off, so without that run the margin is 7% at a boundary that reflects under a tenth.", "lab_check": "We found no usable measurement of what a known amount of an impurity adds to a boundary's resistance. On elemental metals' clean boundaries this method missed its lab check, as in earlier studies, since real polycrystals resisted up to several times as much.", "the_dilute_site": {"about": "In r²SCAN, PBEsol and RPBE, on r²SCAN's structures, scaled to each method's lattice, at a fixed length and at 0 K. A negative energy favours the boundary over the guest's lowest such site in the bulk. In 20 tests, twice the area moved such an energy by about 0.04 eV on average (3 to 6% of the mean size), and by 0.2 eV at most. The lab check above isn't of these energies.", "sort": "an added atom", "distance_from_the_boundary's_plane_A": 1.24, "segregation_energy_eV": {"r²SCAN": -0.66, "PBEsol": -0.68, "RPBE": -0.72}}, "by_coverage": [{"guests_per_nm2": 1.18, "guests'_spacing_along_their_rows_and_between_those_A": [8.9, 9.5], "doubts": ["Some of these results are doubtful; see the notes after them."], "results": {"r²SCAN": {"specific_resistance_fOhm_m2": 2.63, "conductance_per_fOhm_m2": 0.2949, "perfect_crystal's_ballistic_conductance_per_fOhm_m2": 1.31, "percent_of_channels_reflected": 77.5, "program's_estimate_of_the_k_sum's_error_in_the_conductance_percent": 0.6}, "PBEsol": {"specific_resistance_fOhm_m2": 2.42, "conductance_per_fOhm_m2": 0.3141, "perfect_crystal's_ballistic_conductance_per_fOhm_m2": 1.31, "percent_of_channels_reflected": 76.0, "program's_estimate_of_the_k_sum's_error_in_the_conductance_percent": 0.7}, "LAK": {"specific_resistance_fOhm_m2": 2.86, "conductance_per_fOhm_m2": 0.2756, "perfect_crystal's_ballistic_conductance_per_fOhm_m2": 1.3, "percent_of_channels_reflected": 78.8, "program's_estimate_of_the_k_sum's_error_in_the_conductance_percent": 0.7}}, "clean_boundary's_specific_resistance_fOhm_m2": {"r²SCAN": 2.38, "PBEsol": 2.23, "LAK": 2.56}, "added_resistance_fOhm_m2": {"r²SCAN": 0.24, "PBEsol": 0.19, "LAK": 0.3}, "added_as_percent_of_the_clean": {"r²SCAN": 10, "PBEsol": 9, "LAK": 12}, "agreement": "All 3 methods with a value have it raise the resistance, by 9% to 12%.", "in_r²SCAN": {"guest's_neighbours_within_1.25_times_its_shortest_bonds_A": {"Al": [1.8, 1.83, 1.9], "Ru": [2.11, 2.11]}, "widening_over_the_clean_boundary_A": 0.07, "grains'_slide_from_the_start_A": 0.09, "largest_change_in_a_distance_under_3.5_A_from_the_start_A": 0.05, "guest's_Bader_charge_e": -2.1}, "notes_on_the_results": {"doubts": ["In the transmission's longer slab r²SCAN leaves a force of 0.11 eV/Å on a relaxed atom."]}}, {"guests_per_nm2": 3.55, "guests'_spacing_along_their_rows_and_between_those_A": [3.0, 9.4], "doubts": ["Some of these results are doubtful; see the notes after them."], "results": {"r²SCAN": {"specific_resistance_fOhm_m2": 3.1, "conductance_per_fOhm_m2": 0.2589, "perfect_crystal's_ballistic_conductance_per_fOhm_m2": 1.31, "percent_of_channels_reflected": 80.2, "program's_estimate_of_the_k_sum's_error_in_the_conductance_percent": 0.8}, "PBEsol": {"specific_resistance_fOhm_m2": 2.73, "conductance_per_fOhm_m2": 0.2861, "perfect_crystal's_ballistic_conductance_per_fOhm_m2": 1.31, "percent_of_channels_reflected": 78.2, "program's_estimate_of_the_k_sum's_error_in_the_conductance_percent": 0.8}, "LAK": {"specific_resistance_fOhm_m2": 3.51, "conductance_per_fOhm_m2": 0.2339, "perfect_crystal's_ballistic_conductance_per_fOhm_m2": 1.3, "percent_of_channels_reflected": 82.0, "program's_estimate_of_the_k_sum's_error_in_the_conductance_percent": 0.9}}, "clean_boundary's_specific_resistance_fOhm_m2": {"r²SCAN": 2.38, "PBEsol": 2.23, "LAK": 2.56}, "added_resistance_fOhm_m2": {"r²SCAN": 0.71, "PBEsol": 0.5, "LAK": 0.95}, "added_as_percent_of_the_clean": {"r²SCAN": 30, "PBEsol": 22, "LAK": 37}, "agreement": "All 3 methods with a value have it raise the resistance, by 22% to 37%.", "in_r²SCAN": {"guest's_neighbours_within_1.25_times_its_shortest_bonds_A": {"Al": [1.82, 1.84, 1.93], "Ru": [2.12, 2.12]}, "widening_over_the_clean_boundary_A": 0.12, "grains'_slide_from_the_start_A": 0.3, "largest_change_in_a_distance_under_3.5_A_from_the_start_A": 0.34, "guest's_Bader_charge_e": -2.08}, "notes_on_the_results": {"doubts": ["In the transmission's longer slab r²SCAN leaves a force of 0.11 eV/Å on a relaxed atom."]}}], "the_boundary": {"about": "In r²SCAN, for the clean boundary in the periodic bicrystal. A bond joins unlike atoms within 3.23 Å. An atom is disturbed if its neighbours lie, as a root mean square, over a tenth of the shortest bond from their places in either grain.", "lattice_constants_A": [2.983, 2.983, 2.983], "energy_J_m2": 1.424, "excess_volume_A3_per_A2": 0.25, "repeat's_area_A2": 28.1, "the_boundary's_plane_is": "no mirror or glide plane", "disturbed_atoms_per_nm2": 42.6, "net_bonds_missing_per_nm2": 21.3, "shortest_distances_A": {"bicrystal": {"Al–Al": 2.65, "Al–Ru": 2.41, "Ru–Ru": 2.57}, "bulk": {"Al–Al": 2.98, "Al–Ru": 2.58, "Ru–Ru": 2.98}}}, "structure_at_3.55_guests_per_nm2": {"guest's_place_among_the_atoms_between_counted_from_0": 22, "repeat_in_the_plane_A": [[2.983, 0.0, 0.0], [0.0, 9.4332, 0.0]], "lower_crystal": {"fills_the_heights_below_A": 3.13, "vectors_A": [[2.983, 0.0, 0.0], [0.0, 9.4332, 0.0], [0.0, -2.83, 0.9433]], "atoms_A": [["Ru", -1.491, 6.694, 4.545], ["Al", 0.001, 5.751, 6.431]]}, "atoms_between_A": [["Al", 0.001, 4.802, 3.602], ["Ru", 1.492, 0.089, 3.599], ["Al", 0.001, 1.965, 4.554], ["Ru", 1.492, 6.703, 4.517], ["Al", 0.001, 8.578, 5.501], ["Ru", 1.492, 3.851, 5.493], ["Al", 0.001, 5.798, 6.364], ["Ru", 1.492, 1.02, 6.457], ["Al", 0.001, 2.864, 7.395], ["Ru", 1.492, 7.644, 7.4], ["Ru", 1.492, 4.835, 8.192], ["Al", 0.001, 0.101, 8.365], ["Al", 0.001, 6.637, 9.29], ["Ru", 1.492, 1.966, 9.395], ["Al", 0.001, 3.927, 9.914], ["Ru", 1.492, 8.51, 10.265], ["Al", 0.001, 0.841, 11.183], ["Ru", 1.492, 5.512, 11.242], ["Al", 0.001, 7.55, 11.949], ["Ru", 0.001, 3.112, 12.184], ["Ru", 1.492, 1.199, 13.295], ["Al", 0.0, 5.46, 13.34], ["N", 0.0, 7.23, 13.851], ["Ru", 1.492, 3.788, 14.24], ["Al", 0.0, 8.938, 14.465], ["Ru", 1.492, 6.748, 15.284], ["Al", 0.0, 2.035, 15.323], ["Al", 0.0, 4.825, 16.231], ["Ru", 1.492, 0.195, 16.28], ["Ru", 1.492, 3.01, 17.173], ["Al", 0.0, 7.767, 17.219], ["Ru", 1.492, 5.863, 18.074], ["Al", 0.0, 1.147, 18.164], ["Al", 0.0, 3.983, 19.057], ["Ru", 1.492, 8.69, 19.088], ["Al", 0.0, 6.784, 20.001], ["Ru", 1.492, 2.098, 20.024], ["Al", 0.0, 0.204, 20.965], ["Ru", 1.492, 4.91, 20.962]], "upper_crystal": {"fills_the_heights_above_A": 21.43, "vectors_A": [[-2.983, 0.0, 0.0], [0.0, -9.4332, 0.0], [0.0, 2.83, 0.9433]], "atoms_A": [["Ru", 1.492, 3.027, 17.185], ["Al", 0.0, 3.97, 19.071]]}}, "run_times": ["r²SCAN relaxation between two leads, in our DFT code, 2 runs (66 to 199 atoms): 15 to 20 s each on one H200.", "r²SCAN relaxation of a bicrystal and its third vector, in our DFT code, 2 runs (156 to 157 atoms): 12 to 17 s each on one H200.", "r²SCAN transmission in our DFT code, 3 runs (102 to 307 atoms): 144 to 3,431 s each on one H200.", "PBEsol transmission in our DFT code, 3 runs (102 to 307 atoms): 110 to 2,540 s each on one H200.", "LAK transmission in our DFT code, 3 runs (102 to 307 atoms): 197 to 4,721 s each on one H200.", "r²SCAN relaxation of a bicrystal and its third vector, in our DFT code, 2 runs (52 to 53 atoms): 46 to 80 s each on 16 vCPUs (AMD EPYC).", "r²SCAN relaxation between two leads, in our DFT code (67 atoms): 13 s on one H100."]}